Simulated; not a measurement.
{"formula": "Ru4InSn6", "space_group": "I-42m", "property": "electric field gradients and quadrupole couplings", "method": {"name": "r²SCAN", "program": "dft", "known_error": "In our tests on 74 crystals, 83 quadrupole couplings of various elements lay typically 10% from the measured ones, and within 25% four times in five, though small ones can be far off."}, "notes": ["The gradients are for atoms at rest. Vzz is the tensor's principal value of largest size. A coupling is the size of eQVzz/h, for the isotope's tabulated quadrupole moment Q (Stone, IAEA, INDC(NDS)-0833, 2021). A site's number counts its element's sites in the structure's order.", "Spin–orbit coupling is left out, which can move the gradients at and beside In and Sn. In our tests it moved some heavy elements' by next to nothing, and Bi's in Bi₂Se₃ by over half."], "caution": "Some of these results are doubtful; see the notes after them.", "structure": {"cell": {"a": 6.76, "c": 10.048}, "sites": [["Ru", "8i", 0.1794, 0.1794, 0.4221], ["In", "2a", 0, 0, 0], ["Sn", "4c", 0, 0.5, 0], ["Sn", "8i", 0.1698, 0.1698, 0.7085]], "relaxed_in": "r²SCAN", "starting_structure": "a calculated one from the Alexandria database"}, "values": {"sites": {"Ru": {"Vzz_1e21_V_per_m2": 10.4, "asymmetry": 0.27, "isotope": "101Ru", "quadrupole_coupling_size_MHz": 115, "highest_NQR_line_MHz": 34.1}, "In": {"Vzz_1e21_V_per_m2": 11.6, "asymmetry": 0.0, "Vzz_axis": "along c", "isotope": "115In", "quadrupole_coupling_size_MHz": 216, "highest_NQR_line_MHz": 36.0}, "Sn1": {"Vzz_1e21_V_per_m2": -29.3, "asymmetry": 0.28}, "Sn2": {"Vzz_1e21_V_per_m2": -27.8, "asymmetry": 0.44}}}, "ground_state": {"method": "r²SCAN", "program": "dft", "energy_above_hull_meV_per_atom": 66, "magnetic_order": "none"}, "notes_on_the_results": {"notes": ["By Löwdin's projections, In's p orbital along the axis of Vzz holds 0.50 electrons, and the two across it 0.66 each on average. These counts move charge from anions to cations, so they compare only between sites with like neighbours, and to about 0.03 electron. In our tests an imbalance of under 0.2 electron followed the gradient poorly.", "At Ru, Sn1 and Sn2, a coarser mesh of k-points may change the gradient by up to a quarter, or by 0.04 × 10²¹ V/m² where it is small."]}, "run_times": {"this_property": ["r²SCAN single point with electric field gradients (11 atoms, 800 k-points): 15 s on 16 vCPUs (AMD EPYC).", "r²SCAN single point with electric field gradients (11 atoms, 432 k-points): 24 s on 4 vCPUs (AMD EPYC).", "r²SCAN single point (11 atoms, 432 k-points): 37 s on 4 vCPUs (AMD EPYC).", "Together these used 8.1 vCPU-minutes."]}}